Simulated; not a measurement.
{"reaction": "InMe2(OtBu) → InMe2(OH) + Me2C=CH2", "what": "Loss of an alkene from OtBu in (tert-butoxo)dimethylindium, in the gas", "ligands": {"Me": "methyl", "OtBu": "tert-butoxo", "OH": "hydroxo"}, "about": "Each species is calculated as one uncharged molecule in vacuum, in its lowest form found, whatever its form in a real solid, liquid or vapour. Molecules are chosen to fill series, and some have never been made.", "series": ["Loss of an alkene from OtBu in MMe2(OtBu), in the gas", "Loss of an alkene from X in InMe2X, in the gas", "Loss of an alkene from OtBu in In(OtBu)Z2, in the gas"], "method": {"program": "The DFT code, in Gaussian basis sets, with all electrons and scalar relativity (X2C).", "structures": "Shapes, conformers and spins were searched with the learned potential OrbMol-v2. The lowest few of each spin were then relaxed in PBE0-D3(BJ), which also gave the harmonic vibrations. That used x2c-TZVPPall on C and H, and the energies' basis on other atoms.", "energies": "Single points on those structures, each with a search for lower electronic states, in x2c-TZVPPall (quadruple zeta from K on) with added diffuse functions, and with no counterpoise correction. Open shells are unrestricted, and so is a singlet where that lowers it. Each species has the spin that is lowest in ωB97M-V, which is the main method. ωB97M(2) is a double hybrid.", "CCSD(T)": "On restricted Hartree–Fock orbitals, in x2c-TZVPPall, plus MP2's change on going to x2c-QZVPPall with added diffuse functions. Hf to Hg instead have cc-pwCVTZ-PP and cc-pwCVQZ-PP, with core potentials. The valence is correlated, with any shells just under it, and the rest is frozen. It isn't extrapolated to a complete basis.", "thermal_terms": "An ideal gas at 1 bar, of rigid rotors with PBE0-D3(BJ)'s unscaled harmonic vibrations. The entropy of modes under about 100 cm⁻¹ is damped by Grimme's formula. Only one conformer counts, so entropies and free energies of floppy molecules are rough. All the methods share these terms, and the spin–orbit shift.", "charges_and_bond_orders": "Intrinsic charges and spin populations come from the DFT code's own form of intrinsic atomic orbitals, and bond orders are Wiberg–Mayer indices in similar orbitals.", "spin_orbit_coupling": "Its shift is that of self-consistent two-component PBE0, in a triple-zeta basis with spin–orbit core potentials on heavy atoms. A light degenerate radical has its first-order lowering instead, and a free F, Cl or Br atom has its hydride's shift plus that lowering (an atom's from the DFT code's built-in PBE atom)."}, "check_against_measurements": "This kind of step is unchecked, as the check had no such case. On 16 measured enthalpies of reductive elimination (of H2, CH4, SiH4 or a halogen, mostly from groups 13 and 14), ωB97M-V is off by a mean of 11 kJ/mol (3.7%), and passes the marks that were set beforehand.", "check_of_the_search": "Of 139 random reactions that were searched again, with 2.5 times the effort and other random starts, 0 of 263 species and 2 of 32 saddles came out over 4 kJ/mol lower. The largest fall in a barrier was 41 kJ/mol (13%). The reaction enthalpies moved by a mean of 0.1 kJ/mol (0.04%). That leaves out 1 whose repeat hadn't ended.", "products_less_reactants": {"enthalpy_at_298_K_kJ_per_mol": {"ωB97M-V": 59.6, "PBE0-D3(BJ)": 63.3, "r²SCAN-D4": 61.0, "ωB97M(2)": 61.9, "CCSD(T)": 59.5}, "agreement": "The 5 values agree on its sign. They span 4 kJ/mol, or 6% of ωB97M-V's.", "its_parts_kJ_per_mol": {"ωB97M-V electronic energy": 68.2, "spin–orbit shift": 0.0, "PBE0-D3(BJ) zero-point energy": -11.0, "heating to 298 K": 2.3}, "PBE0-D3(BJ)_entropy_at_298_K_J_per_mol_K": 188, "ωB97M-V_Gibbs_energy_at_1_bar_kJ_per_mol": {"298 K": 3, "500 K": -37, "700 K": -77}, "D3(BJ)_dispersion's_part_of_PBE0's_value_kJ_per_mol": 14.8}, "barrier": {"path": "One step, in the reactant's spin, in which a hydrogen moves from the alkyl group's second carbon to the ligand's donor atom, whose bond to that group breaks. No other mechanism was searched, and one may be faster.", "search": "It's the lowest found in 24 tries with the learned potential OrbMol-v2, refined in PBE0-D3(BJ). Only the potential's own saddle, which lies close by, was followed downhill to both sides.", "check_against_measurements": "This kind of step is unchecked, as the check had no such case. A check on 9 measured activation energies (of β-hydride elimination from alkyls of B, Al and Ga, and of the decay of SiH4, Si2H6 and GeH4) missed its marks, as only 5 gave a saddle in PBE0. With ωB97M-V added for such saddles, 9 of the same cases give one, and ωB97M-V is off by a mean of 10 kJ/mol (6.3%), and most on Si2H6, whose saddle lies under its products. Its changes between like molecules are 83% off, and too few are clear for a verdict.", "from_the_separate_reactants_to_the_saddle_without_tunnelling": {"enthalpy_at_298_K_kJ_per_mol": {"ωB97M-V": 249.2, "PBE0-D3(BJ)": 240.6, "r²SCAN-D4": 231.6, "ωB97M(2)": 250.8, "CCSD(T)": 252.1}, "agreement": "The 5 values agree on its sign. They span 20 kJ/mol, or 8% of ωB97M-V's.", "its_parts_kJ_per_mol": {"ωB97M-V electronic energy": 268.6, "spin–orbit shift": 0.0, "PBE0-D3(BJ) zero-point energy": -20.4, "heating to 298 K": 1.1}, "PBE0-D3(BJ)_entropy_at_298_K_J_per_mol_K": 17, "ωB97M-V_Gibbs_energy_at_1_bar_kJ_per_mol": {"298 K": 244, "500 K": 241, "700 K": 238}, "D3(BJ)_dispersion's_part_of_PBE0's_value_kJ_per_mol": 0.6}, "saddle_in_PBE0-D3(BJ)": {"imaginary_wavenumber_cm⁻¹": 1469, "breaking": [{"bond": "C–H", "length_Å": 1.541, "order": 0.34}, {"bond": "O–C", "length_Å": 1.712, "order": 0.58}], "forming": [{"bond": "O–H", "length_Å": 1.132, "order": 0.48}], "moving_hydrogen's_intrinsic_charge_e": 0.34, "centre's_intrinsic_charge_e": 1.07, "atoms_Å": "In 0.000 0.000 0.000; C 1.640 -0.674 -1.207; H 2.317 0.143 -1.454; H 2.198 -1.438 -0.663; H 1.259 -1.118 -2.126; C -0.423 1.656 1.290; H -0.374 1.318 2.326; H 0.285 2.472 1.149; H -1.434 2.011 1.094; C -3.137 -2.996 0.170; C -1.925 -2.903 -0.606; C -0.741 -3.718 -0.162; C -2.049 -2.758 -2.098; O -1.560 -1.314 -0.081; H -2.520 -1.610 0.440; H -3.125 -3.662 1.027; H -4.076 -2.964 -0.373; H -0.655 -3.708 0.925; H 0.194 -3.360 -0.598; H -0.883 -4.754 -0.480; H -2.865 -2.080 -2.349; H -1.129 -2.386 -2.553; H -2.270 -3.735 -2.533"}}, "rates": {"method": "Transition-state theory for this one path, with no tunnelling or recrossing. It's capped where the step or its reverse would outrun the collisions of hard spheres 5 Å across. It's the forward rate alone, in the high-pressure limit, so a small molecule at a reactor's pressure can be far slower, and a surface far faster. The rates aren't checked against measurements, and an error of 10 kJ/mol changes one 8-fold at 300 °C. The methods share their entropies, whose error can be tenfold too, and isn't in the spread.", "200 °C": {"log10_of_the_rate_per_s": {"ωB97M-V": -13.7, "PBE0-D3(BJ)": -12.7, "r²SCAN-D4": -11.7, "ωB97M(2)": -13.9, "CCSD(T)": -14.0}, "spread_across_methods_in_powers_of_ten": 2.3, "in_ωB97M-V": {"set_by": "the saddle", "ΔH_kJ_per_mol": 250, "log10_of_the_prefactor_of_exp(−ΔH/RT)_per_s": 13.9}}, "300 °C": {"log10_of_the_rate_per_s": {"ωB97M-V": -8.8, "PBE0-D3(BJ)": -8.0, "r²SCAN-D4": -7.2, "ωB97M(2)": -9.0, "CCSD(T)": -9.1}, "spread_across_methods_in_powers_of_ten": 1.9, "in_ωB97M-V": {"set_by": "the saddle", "ΔH_kJ_per_mol": 250, "log10_of_the_prefactor_of_exp(−ΔH/RT)_per_s": 14.0}}, "400 °C": {"log10_of_the_rate_per_s": {"ωB97M-V": -5.4, "PBE0-D3(BJ)": -4.7, "r²SCAN-D4": -4.0, "ωB97M(2)": -5.5, "CCSD(T)": -5.6}, "spread_across_methods_in_powers_of_ten": 1.6, "in_ωB97M-V": {"set_by": "the saddle", "ΔH_kJ_per_mol": 250, "log10_of_the_prefactor_of_exp(−ΔH/RT)_per_s": 14.0}}}, "species": [{"species": "InMe2(OtBu)", "name": "(tert-butoxo)dimethylindium", "formula": "C6H15InO", "spin": "singlet", "starts_relaxed": {"by the learned potential": 32, "by DFT, until clearly higher": 1}, "in_PBE0-D3(BJ)": {"bonds_to_the_centre": [{"ligand": "Me", "count": 2, "distances_Å": {"In–C": 2.139}, "bond_order": 0.87, "relaxed_force_constant_N_per_m": 199, "ligand's_intrinsic_charge_e": -0.29}, {"ligand": "OtBu", "count": 1, "distances_Å": {"In–O": 2.007}, "bond_order": 0.76, "relaxed_force_constant_N_per_m": 259, "ligand's_intrinsic_charge_e": -0.49}], "angles_degrees": {"C–In–C": [136], "C–In–O": [106, 118]}, "centre's_charge_e": {"intrinsic": 1.09, "Bader": 1.39}, "dipole_moment_D": 1.99, "highest_filled_level_eV": -6.96, "orbital_gap_eV": 6.18, "zero_point_energy_kJ_per_mol": 514.4, "entropy_at_298_K_J_per_mol_K": 474, "strongest_harmonic_infrared_bands_[cm⁻¹,km/mol]": [[743, 91], [1004, 127], [1231, 158], [3113, 68], [3130, 96]], "atoms_Å": "In 0.000 0.000 0.000; C 1.393 0.796 -1.415; H 0.839 1.272 -2.225; H 2.071 1.522 -0.969; H 1.968 -0.028 -1.837; C -0.497 0.389 2.053; H -0.065 -0.393 2.680; H -0.104 1.352 2.375; H -1.578 0.377 2.188; C -3.260 -1.471 -0.177; C -2.010 -2.294 -0.477; C -1.557 -3.030 0.781; C -2.313 -3.303 -1.579; O -0.985 -1.461 -0.960; H -3.062 -0.747 0.617; H -4.091 -2.102 0.148; H -3.569 -0.926 -1.072; H -1.357 -2.322 1.591; H -0.642 -3.588 0.573; H -2.316 -3.731 1.134; H -2.618 -2.780 -2.487; H -1.417 -3.883 -1.807; H -3.110 -3.991 -1.286"}}, {"species": "InMe2(OH)", "name": "hydroxodimethylindium", "formula": "C2H7InO", "spin": "singlet", "starts_relaxed": {"by the learned potential": 24, "by DFT, until clearly higher": 1}, "in_PBE0-D3(BJ)": {"bonds_to_the_centre": [{"ligand": "Me", "count": 1, "distances_Å": {"In–C": 2.148}, "bond_order": 0.84, "relaxed_force_constant_N_per_m": 192, "ligand's_intrinsic_charge_e": -0.31}, {"ligand": "Me", "count": 1, "distances_Å": {"In–C": 2.138}, "bond_order": 0.86, "relaxed_force_constant_N_per_m": 200, "ligand's_intrinsic_charge_e": -0.3}, {"ligand": "OH", "count": 1, "distances_Å": {"In–O": 2.01}, "bond_order": 0.78, "relaxed_force_constant_N_per_m": 268, "ligand's_intrinsic_charge_e": -0.52}], "angles_degrees": {"C–In–C": [138], "C–In–O": [109, 114]}, "centre's_charge_e": {"intrinsic": 1.13, "Bader": 1.39}, "dipole_moment_D": 2.46, "highest_filled_level_eV": -7.47, "orbital_gap_eV": 6.7, "zero_point_energy_kJ_per_mol": 220.1, "entropy_at_298_K_J_per_mol_K": 373, "strongest_harmonic_infrared_bands_[cm⁻¹,km/mol]": [[355, 80], [568, 105], [722, 42], [744, 40], [769, 87]], "atoms_Å": "In 0.000 0.000 0.000; C 0.606 -0.623 -1.964; H -0.047 -1.399 -2.360; H 1.626 -1.007 -1.922; H 0.592 0.234 -2.638; C -1.430 -0.590 1.475; H -1.963 0.295 1.820; H -2.142 -1.318 1.090; H -0.903 -1.023 2.327; O 1.038 1.571 0.703; H 1.707 1.903 0.105"}}, {"species": "Me2C=CH2", "name": "isobutene", "formula": "C4H8", "smiles": "C=C(C)C", "spin": "singlet"}], "run_times": ["search over shapes, conformers and spins, with the learned potential OrbMol-v2, 3 runs (11 to 23 atoms): 18 to 223 s each on 4 vCPUs (AMD EPYC, Intel Xeon).", "PBE0-D3(BJ) relaxations and vibrations, in the DFT code (23 atoms): 210 s on 8 vCPUs (AMD EPYC).", "single points in four functionals, with PBE0's charges and bond orders, in the DFT code, 2 runs (23 atoms): 164 to 182 s each on 8 vCPUs (AMD EPYC).", "PBE0-D3(BJ) relaxations and vibrations, in the DFT code, 2 runs (11 to 12 atoms): 16 to 65 s each on 4 vCPUs (AMD EPYC).", "single points in four functionals, with PBE0's charges and bond orders, in the DFT code, 2 runs (11 to 12 atoms): 53 to 70 s each on 4 vCPUs (AMD EPYC).", "PBE0 single points without and with spin–orbit coupling, in the DFT code, 2 runs (23 atoms): 21 to 22 s each on 8 vCPUs (AMD EPYC).", "CCSD(T) in a triple-zeta basis, and MP2 in a quadruple-zeta one, in the DFT code, 2 runs (23 atoms): 455 to 477 s each on 32 vCPUs (AMD EPYC).", "PBE0 single points without and with spin–orbit coupling, in the DFT code, 2 runs (11 to 12 atoms): 4 to 7 s each on 4 vCPUs (AMD EPYC).", "CCSD(T) in a triple-zeta basis, and MP2 in a quadruple-zeta one, in the DFT code (11 atoms): 15 s on 16 vCPUs (AMD EPYC).", "CCSD(T) in a triple-zeta basis, and MP2 in a quadruple-zeta one, in the DFT code (12 atoms): 16 s on 8 vCPUs (AMD EPYC).", "search for the saddle point, with the learned potential OrbMol-v2 (23 atoms): 544 s on 4 vCPUs (AMD EPYC).", "PBE0-D3(BJ) saddle search and vibrations, in the DFT code (23 atoms): 193 s on 8 vCPUs (AMD EPYC)."]}